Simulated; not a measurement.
{"material": "ZrNi₃ on Ge(111)", "family": "metallic compounds on silicon and germanium", "design": {"semiconductor": "Ge", "face": "(111)", "contact": "ZrNi3"}, "name": "ZrNi₃ on Ge(111)", "semiconductor": "Ge", "semiconductor_face": "(111)", "contact": "ZrNi3", "contact_structure": "relaxed from COD 1523228", "contact_space_group": "P6_3/mmc", "spin": "none, so any magnetic order is left out", "terminating_element": null, "segregated_element": null, "method": "Periodic cells of alternating semiconductor and contact, each with two interfaces and its own orientation of the contact, which takes the strain. The learned potential PET-MAD chose each cell's endings and arrangement. Our DFT code then relaxed all but the semiconductor's middle in r²SCAN (PAW, 480 eV). A barrier joins r²SCAN's Fermi level to the bulk's HSE06 band edges through the electrostatic potential in that middle, with spin–orbit coupling in the valence edge. It and the interface energy are means of the cell's two interfaces. The interface energy is against the bulk semiconductor and the strained contact, whose strain energy is the learned potential's, at the chemical potentials given, which are in the middle of any range that is left free, and against the pure element for any added atoms. That with no reservoir has each cell at the potentials that favour it least, of those that the two crystals allow. A relaxation has settled once its forces are under 0.12 eV/Å and the next step promises under 0.03 eV, or once they are under 0.35 eV/Å and two steps have gained under 0.03 eV.", "check_against_measurements": {"summary": "This method failed its comparison with measurements on such contacts. Against published barriers of 12 compound contacts on Si and Ge, half of them sputtered nitrides and most with one reading, it was 0.30 eV off (root mean square). The difference between two contacts was 0.36 eV off, which is worse than the 0.26 eV of predicting none, and had the right sign in only 7 of 18 pairs that differ by 0.2 eV or more. Three of the nitrides, including the worst miss, had an amorphous layer at the interface, which the calculation lacks, but it fails without them too. SiGe and interface energies are unchecked. So these values are this method's, and aren't known to be a real contact's.", "properties": {}}, "known_limit": "In the comparison with measurements, six of the seven contacts on Ge whose electron barriers were calculated under 0.35 eV measure 0.49 to 0.60 eV. So a low calculated electron barrier on Ge, or a high one for holes, is probably not a real contact's.", "notes": ["every interface is clean and at 0 K; the search lets the outer 3 to 4 Å of each crystal mix, which for a reactive metal can take up most or all of the contact, as that may be only 11 Å thick", "the search is short and can miss the lowest arrangement, and the barriers have no image lowering or band bending", "the k-mesh is shifted to leave out the zone's centre, so states at a band's very edge aren't sampled; a negative barrier means that the Fermi level lies in the band, and its size is rough", "VASP supplied the band edges' small steps from the k-mesh to the true extrema, and the spin–orbit shift"], "caution": "Some of these results are doubtful; see the notes after them.", "electron_barrier_eV": 0.4, "hole_barrier_eV": 0.26, "hse06_band_gap_eV": 0.65, "interface_energy_J_per_m2": 0.64, "interface_energy_with_no_reservoir_J_per_m2": 0.86, "values_are": "means over the cells", "cells_without_a_result": 0, "barrier_standard_error_eV": 0.08, "barrier_standard_error_is": "from the difference between a cell's two interfaces", "chemical_potentials_against_the_elements_eV": {"Ge": 0.0, "Zr": -0.89, "Ni": -0.3}, "cells": [{"contact_face": "(0001)", "contact_strains_percent": [0.8, 0.8], "area_angstrom2": 97.6, "formula": "Ge98Ni94Zr34", "electron_barrier_eV": 0.39, "hole_barrier_eV": 0.26, "interface_energy_J_per_m2": 0.75, "depth_of_the_deepest_atom_whose_bonding_differs_from_the_bulks_angstrom": 4.1, "k_mesh": [4, 4, 1], "largest_force_eV_per_angstrom": 0.099, "relaxation_settled": true, "thickest_mixed_layer_angstrom": 2.3, "contact_atoms": 128, "contact_atoms_over_3.6_angstrom_from_the_semiconductors": 89, "structure_from_the_learned_potential": {"lattice_angstrom": [[-2.007, 10.427, 0.0], [-8.027, -6.951, 0.0], [-2.054, -2.254, 40.061]], "species": ["Zr", "Zr", "Zr", "Ni", "Zr", "Ni", "Ni", "Ni", "Ni", "Ni", "Ni", "Ni", "Ni", "Ni", "Ni", "Ni", "Ni", "Ni", "Ni", "Zr", "Ge", "Zr", "Ni", "Ni", "Ni", "Ni", "Ni", "Zr", "Ni", "Zr", "Ge", "Ge", "Ge", "Ge", "Ge", "Ge", "Zr", "Ni", "Ge", "Ge", "Ge", "Ge", "Ge", "Ge", "Ge", "Ge", "Ge", "Ge", "Ge", "Ge", "Ge", "Ge", "Ge", "Ge", "Ge", "Ge", "Ge", "Ge", "Ge", "Ge", "Ge", "Ge", "Ge", "Ge", "Ge", "Ge", "Ge", "Ge", "Ge", "Ge", "Ge", "Ge", "Ge", "Ge", "Ge", "Ge", "Ge", "Ge", "Ge", "Ge", "Ge", "Ge", "Ge", "Ge", "Ge", "Ge", "Ge", "Ge", "Ge", "Ge", "Ge", "Ge", "Ge", "Ge", "Ge", "Ge", "Ge", "Ge", "Ge", "Ge", "Ge", "Ge", "Ge", "Ge", "Ge", "Ge", "Ge", "Ge", "Ge", "Ge", "Ge", "Ge", "Ge", "Ge", "Ge", "Ge", "Ge", "Ge", "Ge", "Ge", "Ge", "Ge", "Zr", "Ge", "Ge", "Ge", "Ge", "Ge", "Ge", "Ge", "Zr", "Ni", "Ni", "Ni", "Ni", "Ni", "Ni", "Zr", "Zr", "Zr", "Ni", "Ni", "Ni", "Ni", "Ni", "Ni", "Ni", "Ni", "Ni", "Ni", "Ni", "Ni", "Ni", "Ni", "Ni", "Ni", "Ni", "Ni", "Zr", "Zr", "Zr", "Zr", "Ni", "Ni", "Ni", "Ni", "Ni", "Ni", "Ni", "Ni", "Ni", "Ni", "Ni", "Ni", "Zr", "Zr", "Zr", "Zr", "Ni", "Ni", "Ni", "Ni", "Ni", "Ni", "Ni", "Ni", "Ni", "Ni", "Ni", "Ni", "Zr", "Zr", "Zr", "Zr", "Ni", "Ni", "Ni", "Ni", "Ni", "Ni", "Ni", "Ni", "Ni", "Ni", "Ni", "Ni", "Zr", "Zr", "Zr", "Zr", "Ni", "Ni", "Ni", "Ni", "Ni", "Ni", "Ni", "Ni", "Ni", "Ni", "Ni", "Ni", "Zr", "Zr", "Zr", "Zr"], "cartesian_positions_angstrom": [[-7.962, -4.662, -14.833], [-3.991, -1.18, -14.558], [-8.936, 0.492, -14.541], [-4.588, 1.368, -14.655], [-5.006, 3.962, -14.547], [-6.442, -0.284, -14.638], [-6.915, 2.158, -14.635], [-2.466, 3.232, -14.58], [-7.429, 4.939, -14.575], [-8.596, -2.111, -14.562], [-5.878, -3.038, -14.553], [-1.9, 0.451, -14.549], [-9.563, 3.09, -14.538], [-3.44, 8.39, -14.49], [-2.929, 5.676, -14.482], [-5.538, 6.594, -14.487], [-0.932, 3.296, -12.606], [-5.957, 1.038, -12.565], [-6.544, -4.51, -12.577], [-3.181, 1.678, -12.52], [-0.476, 0.741, -12.521], [-6.934, -1.755, -12.498], [-3.42, 4.327, -12.451], [-4.43, -2.71, -12.455], [-2.008, 8.603, -12.454], [-6.058, 5.252, -12.453], [-1.506, 5.879, -12.432], [-7.825, 3.238, -12.466], [-2.401, -0.934, -12.447], [-3.974, 6.873, -12.104], [-8.2, 0.588, -11.422], [-5.246, 3.286, -11.43], [-4.509, -0.562, -11.39], [-5.217, -4.025, -10.768], [-1.872, 4.275, -10.766], [-2.999, 9.527, -10.594], [-7.948, -4.662, -10.269], [-6.441, 1.66, -10.231], [-3.99, 6.962, -8.98], [-4.086, -0.078, -8.841], [-8.014, 0.146, -8.794], [-5.954, 3.429, -8.723], [-0.043, -0.037, -8.49], [-5.925, -3.489, -8.461], [-1.993, 3.55, -8.437], [-2.108, 1.129, -7.81], [-4.053, 4.741, -7.811], [-7.97, -2.189, -7.804], [-5.972, 1.122, -7.797], [-3.86, -2.318, -7.795], [-7.941, 4.578, -7.772], [-2.055, 8.015, -7.778], [-8.027, -2.317, -5.325], [-2.007, 8.11, -5.325], [-6.02, 1.158, -5.325], [-8.027, 4.634, -5.325], [-2.007, 1.158, -5.325], [-4.013, 4.634, -5.325], [-4.013, -2.317, -5.325], [-6.02, -1.158, -4.506], [-8.027, 2.317, -4.506], [-4.013, 2.317, -4.506], [-6.02, 5.793, -4.506], [-8.027, -4.634, -4.506], [-2.007, 5.793, -4.506], [-2.007, -1.158, -4.506], [-6.02, -1.158, -2.048], [-8.027, 2.317, -2.048], [-4.013, 2.317, -2.048], [-6.02, 5.793, -2.048], [-8.027, -4.634, -2.048], [-2.007, 5.793, -2.048], [-2.007, -1.158, -2.048], [-4.013, 0.0, -1.229], [-6.02, 3.476, -1.229], [-2.007, 3.476, -1.229], [-4.013, 6.951, -1.229], [-6.02, -3.476, -1.229], [-8.027, 0.0, -1.229], [-2.007, 10.427, -1.229], [-4.013, 0.0, 1.229], [-6.02, 3.476, 1.229], [-2.007, 3.476, 1.229], [-4.013, 6.951, 1.229], [-6.02, -3.476, 1.229], [-8.027, 0.0, 1.229], [0.0, 0.0, 1.229], [-2.007, 1.158, 2.048], [-4.013, 4.634, 2.048], [-8.027, -2.317, 2.048], [-2.007, 8.11, 2.048], [-4.013, -2.317, 2.048], [-6.02, 1.158, 2.048], [-8.027, 4.634, 2.048], [-2.007, 1.158, 4.506], [-4.013, 4.634, 4.506], [-8.027, -2.317, 4.506], [-2.007, 8.11, 4.506], [-4.013, -2.317, 4.506], [-6.02, 1.158, 4.506], [-8.027, 4.634, 4.506], [-8.027, -4.634, 5.325], [-2.007, 5.793, 5.325], [-6.02, -1.158, 5.325], [-8.027, 2.317, 5.325], [-2.007, -1.158, 5.325], [-4.013, 2.317, 5.325], [-6.02, 5.793, 5.325], [-6.065, -1.307, 7.756], [-6.135, 5.9, 7.757], [-7.881, -4.587, 7.757], [-4.02, 2.316, 7.788], [-7.998, 2.281, 7.822], [-2.062, 5.784, 7.822], [-1.994, -1.111, 7.822], [-9.959, 3.54, 8.595], [-8.021, -0.098, 8.599], [-4.11, 6.99, 8.6], [-6.044, 3.6, 8.63], [-4.118, -0.08, 8.63], [-1.898, 3.429, 8.63], [-6.023, -3.472, 8.996], [-4.015, 2.318, 10.556], [-9.304, 3.937, 10.928], [-7.996, -0.877, 10.928], [-4.784, 7.357, 10.932], [-2.005, 8.108, 11.034], [-5.972, 4.32, 11.054], [-1.295, 2.998, 11.055], [-4.777, -0.382, 11.056], [-6.02, -3.475, 12.354], [-3.933, -1.852, 12.636], [-7.667, 4.334, 12.637], [-8.472, -2.484, 12.641], [-6.46, -0.868, 12.666], [-5.551, 6.022, 12.666], [-8.058, -5.157, 12.667], [-3.009, 5.208, 12.731], [-7.019, 1.744, 12.733], [-2.013, 0.002, 12.733], [-9.538, 2.639, 12.836], [-8.999, -0.012, 12.834], [-3.537, 7.799, 12.836], [-4.934, 3.378, 12.847], [-2.636, 2.584, 12.848], [-4.473, 0.991, 12.848], [-6.557, -4.962, 14.711], [-7.042, -2.269, 14.71], [-4.466, -3.193, 14.712], [-4.114, 6.426, 14.823], [-7.526, 0.177, 14.822], [-2.561, -1.559, 14.82], [-8.099, 2.996, 14.822], [-1.387, 5.516, 14.822], [-0.407, 0.349, 14.823], [-3.55, 3.686, 14.873], [-3.063, 1.231, 14.873], [-5.432, 2.038, 14.874], [-5.002, -0.614, 14.937], [-0.983, 2.929, 14.938], [-6.061, 4.638, 14.936], [-2.009, 8.11, 15.001], [-6.632, -0.903, 16.969], [-2.63, 2.587, 16.997], [-7.654, 4.335, 16.975], [-3.66, 7.788, 16.995], [-4.474, 0.982, 16.996], [-8.473, -2.489, 16.972], [-5.495, 6.192, 16.973], [-9.488, 2.749, 16.994], [-3.941, -1.844, 16.975], [-7.943, -5.29, 16.972], [-4.944, 3.388, 16.997], [-8.931, -0.108, 16.992], [-7.029, 1.738, 16.997], [-3.01, 5.22, 16.997], [-6.019, -3.476, 16.943], [-2.003, -0.004, 16.997], [-8.101, 2.99, 19.109], [-4.096, 6.455, 19.112], [-7.087, -2.243, 19.092], [-3.079, 1.239, 19.116], [-7.559, 0.179, 19.102], [-3.553, 3.661, 19.113], [-6.556, -5.018, 19.099], [-2.549, -1.551, 19.116], [-5.408, 2.052, 19.112], [-1.393, 5.522, 19.104], [-4.415, -3.168, 19.102], [-0.396, 0.317, 19.114], [-5.016, -0.582, 19.104], [-1.002, 2.898, 19.102], [-6.025, 4.637, 19.114], [-2.009, 8.111, 19.1], [-6.635, -0.893, 21.212], [-2.629, 2.595, 21.226], [-7.627, 4.326, 21.246], [-3.627, 7.788, 21.231], [-4.487, 0.986, 21.225], [-8.491, -2.502, 21.212], [-5.484, 6.18, 21.252], [-9.484, 2.714, 21.224], [-3.942, -1.835, 21.23], [-7.939, -5.295, 21.224], [-4.953, 3.401, 21.248], [-8.959, -0.086, 21.213], [-7.023, 1.743, 21.226], [-3.018, 5.213, 21.234], [-6.013, -3.48, 21.231], [-2.006, 0.0, 21.256], [-8.066, 2.976, 23.387], [-4.08, 6.424, 23.406], [-7.096, -2.239, 23.321], [-3.146, 1.309, 23.319], [-7.566, 0.193, 23.321], [-3.564, 3.689, 23.393], [-6.529, -5.009, 23.388], [-2.57, -1.631, 23.339], [-5.448, 2.067, 23.387], [-1.405, 5.516, 23.329], [-4.418, -3.184, 23.401], [-0.302, 0.327, 23.32], [-5.018, -0.577, 23.328], [-1.004, 2.89, 23.331], [-6.02, 4.637, 23.395], [-2.008, 8.107, 23.333]]}, "structure_relaxed_in_r2scan": {"lattice_angstrom": [[-2.007, 10.427, 0.0], [-8.027, -6.951, 0.0], [-2.052, -2.266, 40.043]], "species": ["Zr", "Zr", "Zr", "Ni", "Zr", "Ni", "Ni", "Ni", "Ni", "Ni", "Ni", "Ni", "Ni", "Ni", "Ni", "Ni", "Ni", "Ni", "Ni", "Zr", "Ge", "Zr", "Ni", "Ni", "Ni", "Ni", "Ni", "Zr", "Ni", "Zr", "Ge", "Ge", "Ge", "Ge", "Ge", "Ge", "Zr", "Ni", "Ge", "Ge", "Ge", "Ge", "Ge", "Ge", "Ge", "Ge", "Ge", "Ge", "Ge", "Ge", "Ge", "Ge", "Ge", "Ge", "Ge", "Ge", "Ge", "Ge", "Ge", "Ge", "Ge", "Ge", "Ge", "Ge", "Ge", "Ge", "Ge", "Ge", "Ge", "Ge", "Ge", "Ge", "Ge", "Ge", "Ge", "Ge", "Ge", "Ge", "Ge", "Ge", "Ge", "Ge", "Ge", "Ge", "Ge", "Ge", "Ge", "Ge", "Ge", "Ge", "Ge", "Ge", "Ge", "Ge", "Ge", "Ge", "Ge", "Ge", "Ge", "Ge", "Ge", "Ge", "Ge", "Ge", "Ge", "Ge", "Ge", "Ge", "Ge", "Ge", "Ge", "Ge", "Ge", "Ge", "Ge", "Ge", "Ge", "Ge", "Ge", "Ge", "Ge", "Ge", "Zr", "Ge", "Ge", "Ge", "Ge", "Ge", "Ge", "Ge", "Zr", "Ni", "Ni", "Ni", "Ni", "Ni", "Ni", "Zr", "Zr", "Zr", "Ni", "Ni", "Ni", "Ni", "Ni", "Ni", "Ni", "Ni", "Ni", "Ni", "Ni", "Ni", "Ni", "Ni", "Ni", "Ni", "Ni", "Ni", "Zr", "Zr", "Zr", "Zr", "Ni", "Ni", "Ni", "Ni", "Ni", "Ni", "Ni", "Ni", "Ni", "Ni", "Ni", "Ni", "Zr", "Zr", "Zr", "Zr", "Ni", "Ni", "Ni", "Ni", "Ni", "Ni", "Ni", "Ni", "Ni", "Ni", "Ni", "Ni", "Zr", "Zr", "Zr", "Zr", "Ni", "Ni", "Ni", "Ni", "Ni", "Ni", "Ni", "Ni", "Ni", "Ni", "Ni", "Ni", "Zr", "Zr", "Zr", "Zr", "Ni", "Ni", "Ni", "Ni", "Ni", "Ni", "Ni", "Ni", "Ni", "Ni", "Ni", "Ni", "Zr", "Zr", "Zr", "Zr"], "cartesian_positions_angstrom": [[-7.963, -4.632, -14.833], [-3.991, -1.159, -14.538], [-8.93, 0.493, -14.529], [-4.594, 1.38, -14.637], [-5.021, 3.975, -14.53], [-6.441, -0.283, -14.619], [-6.922, 2.17, -14.604], [-2.47, 3.226, -14.557], [-7.451, 4.941, -14.562], [-8.591, -2.115, -14.554], [-5.88, -3.034, -14.534], [-1.894, 0.487, -14.549], [-9.557, 3.12, -14.531], [-3.434, 8.416, -14.476], [-2.935, 5.695, -14.473], [-5.525, 6.621, -14.472], [-0.93, 3.31, -12.56], [-5.94, 1.032, -12.552], [-6.569, -4.541, -12.557], [-3.235, 1.691, -12.495], [-0.475, 0.79, -12.518], [-6.918, -1.733, -12.494], [-3.458, 4.372, -12.439], [-4.367, -2.674, -12.427], [-2.005, 8.606, -12.439], [-6.055, 5.289, -12.424], [-1.506, 5.882, -12.418], [-7.807, 3.227, -12.416], [-2.377, -0.91, -12.415], [-3.958, 6.896, -12.013], [-8.199, 0.586, -11.409], [-5.251, 3.326, -11.409], [-4.501, -0.552, -11.359], [-5.257, -3.958, -10.79], [-1.945, 4.289, -10.764], [-2.924, 9.59, -10.598], [-8.025, -4.693, -10.191], [-6.46, 1.718, -10.248], [-3.986, 6.927, -8.986], [-4.108, -0.13, -8.83], [-8.026, 0.16, -8.811], [-5.949, 3.432, -8.725], [-0.035, -0.067, -8.445], [-5.94, -3.5, -8.468], [-2.011, 3.504, -8.45], [-2.125, 1.086, -7.813], [-4.047, 4.726, -7.806], [-7.979, -2.195, -7.83], [-5.975, 1.113, -7.801], [-3.858, -2.362, -7.792], [-7.944, 4.559, -7.786], [-2.062, 7.988, -7.776], [-8.027, -2.317, -5.325], [-2.007, 8.11, -5.325], [-6.02, 1.158, -5.325], [-8.027, 4.634, -5.325], [-2.007, 1.158, -5.325], [-4.013, 4.634, -5.325], [-4.013, -2.317, -5.325], [-6.02, -1.158, -4.506], [-8.027, 2.317, -4.506], [-4.013, 2.317, -4.506], [-6.02, 5.793, -4.506], [-8.027, -4.634, -4.506], [-2.007, 5.793, -4.506], [-2.007, -1.158, -4.506], [-6.02, -1.158, -2.048], [-8.027, 2.317, -2.048], [-4.013, 2.317, -2.048], [-6.02, 5.793, -2.048], [-8.027, -4.634, -2.048], [-2.007, 5.793, -2.048], [-2.007, -1.158, -2.048], [-4.013, 0.0, -1.229], [-6.02, 3.476, -1.229], [-2.007, 3.476, -1.229], [-4.013, 6.951, -1.229], [-6.02, -3.476, -1.229], [-8.027, 0.0, -1.229], [-2.007, 10.427, -1.229], [-4.013, 0.0, 1.229], [-6.02, 3.476, 1.229], [-2.007, 3.476, 1.229], [-4.013, 6.951, 1.229], [-6.02, -3.476, 1.229], [-8.027, 0.0, 1.229], [0.0, 0.0, 1.229], [-2.007, 1.158, 2.048], [-4.013, 4.634, 2.048], [-8.027, -2.317, 2.048], [-2.007, 8.11, 2.048], [-4.013, -2.317, 2.048], [-6.02, 1.158, 2.048], [-8.027, 4.634, 2.048], [-2.007, 1.158, 4.506], [-4.013, 4.634, 4.506], [-8.027, -2.317, 4.506], [-2.007, 8.11, 4.506], [-4.013, -2.317, 4.506], [-6.02, 1.158, 4.506], [-8.027, 4.634, 4.506], [-8.027, -4.634, 5.325], [-2.007, 5.793, 5.325], [-6.02, -1.158, 5.325], [-8.027, 2.317, 5.325], [-2.007, -1.158, 5.325], [-4.013, 2.317, 5.325], [-6.02, 5.793, 5.325], [-6.054, -1.307, 7.759], [-6.137, 5.893, 7.758], [-7.888, -4.587, 7.758], [-4.016, 2.318, 7.793], [-7.994, 2.269, 7.826], [-2.07, 5.787, 7.826], [-1.986, -1.101, 7.826], [-9.941, 3.541, 8.606], [-8.018, -0.113, 8.606], [-4.12, 6.998, 8.601], [-6.031, 3.594, 8.643], [-4.112, -0.071, 8.644], [-1.899, 3.426, 8.646], [-6.021, -3.481, 9.0], [-4.017, 2.312, 10.588], [-9.266, 3.942, 10.937], [-8.023, -0.895, 10.934], [-4.789, 7.373, 10.935], [-2.008, 8.12, 10.995], [-5.898, 4.386, 11.045], [-1.281, 2.905, 11.045], [-4.851, -0.364, 11.047], [-6.023, -3.477, 12.238], [-3.949, -1.838, 12.625], [-7.634, 4.337, 12.633], [-8.485, -2.514, 12.629], [-6.47, -0.882, 12.678], [-5.56, 6.034, 12.688], [-8.046, -5.156, 12.69], [-3.008, 5.218, 12.706], [-7.034, 1.738, 12.703], [-2.007, -0.007, 12.701], [-9.539, 2.63, 12.834], [-9.01, -0.004, 12.833], [-3.526, 7.802, 12.833], [-4.952, 3.379, 12.86], [-2.628, 2.594, 12.858], [-4.472, 0.977, 12.855], [-6.546, -4.96, 14.703], [-7.043, -2.279, 14.7], [-4.473, -3.19, 14.703], [-4.112, 6.423, 14.82], [-7.522, 0.181, 14.816], [-2.56, -1.548, 14.813], [-8.089, 2.99, 14.817], [-1.398, 5.51, 14.814], [-0.411, 0.348, 14.818], [-3.55, 3.69, 14.866], [-3.059, 1.224, 14.863], [-5.439, 2.033, 14.864], [-5.004, -0.616, 14.936], [-0.983, 2.926, 14.941], [-6.058, 4.639, 14.944], [-2.007, 8.11, 14.992], [-6.629, -0.904, 16.958], [-2.626, 2.587, 16.985], [-7.646, 4.332, 16.972], [-3.647, 7.788, 16.985], [-4.478, 0.976, 16.984], [-8.476, -2.491, 16.959], [-5.496, 6.187, 16.971], [-9.49, 2.736, 16.984], [-3.943, -1.844, 16.964], [-7.942, -5.292, 16.962], [-4.95, 3.389, 16.992], [-8.941, -0.102, 16.981], [-7.028, 1.734, 16.986], [-3.015, 5.214, 16.988], [-6.02, -3.479, 16.918], [-2.006, -0.004, 16.983], [-8.096, 2.987, 19.103], [-4.093, 6.453, 19.107], [-7.084, -2.247, 19.078], [-3.08, 1.24, 19.098], [-7.56, 0.18, 19.092], [-3.553, 3.662, 19.108], [-6.552, -5.014, 19.087], [-2.549, -1.554, 19.098], [-5.414, 2.051, 19.106], [-1.399, 5.521, 19.094], [-4.421, -3.17, 19.091], [-0.393, 0.316, 19.095], [-5.018, -0.583, 19.1], [-1.0, 2.9, 19.099], [-6.024, 4.639, 19.129], [-2.007, 8.11, 19.106], [-6.633, -0.893, 21.202], [-2.621, 2.594, 21.214], [-7.633, 4.326, 21.246], [-3.622, 7.793, 21.223], [-4.486, 0.979, 21.213], [-8.492, -2.506, 21.202], [-5.484, 6.191, 21.251], [-9.489, 2.711, 21.215], [-3.944, -1.828, 21.218], [-7.943, -5.293, 21.212], [-4.95, 3.394, 21.248], [-8.961, -0.085, 21.207], [-7.026, 1.738, 21.234], [-3.018, 5.212, 21.24], [-6.015, -3.478, 21.23], [-2.006, -0.001, 21.227], [-8.067, 2.979, 23.386], [-4.078, 6.431, 23.408], [-7.094, -2.24, 23.319], [-3.139, 1.301, 23.3], [-7.567, 0.192, 23.327], [-3.562, 3.688, 23.388], [-6.525, -5.001, 23.383], [-2.562, -1.609, 23.325], [-5.451, 2.063, 23.384], [-1.405, 5.516, 23.329], [-4.421, -3.177, 23.404], [-0.313, 0.327, 23.301], [-5.02, -0.571, 23.321], [-1.004, 2.888, 23.33], [-6.018, 4.639, 23.408], [-2.003, 8.108, 23.335]]}}, {"contact_face": "(10-11)", "contact_strains_percent": [6.7, -0.7], "area_angstrom2": 69.7, "formula": "Ge77Ni48Zr18", "electron_barrier_eV": 0.42, "hole_barrier_eV": 0.23, "interface_energy_J_per_m2": 0.48, "rough_electron_barriers_at_the_semiconductors_upper_and_lower_faces_from_the_field_in_its_middle_eV": [0.28, 0.56], "k_mesh": [4, 4, 1], "largest_force_eV_per_angstrom": 0.114, "relaxation_settled": true, "thickest_mixed_layer_angstrom": 2.7, "contact_atoms": 66, "contact_atoms_over_3.6_angstrom_from_the_semiconductors": 34, "structure_from_the_learned_potential": {"lattice_angstrom": [[0.0, 6.951, 0.0], [-10.033, -3.476, 0.0], [0.888, 0.122, 37.107]], "species": ["Ni", "Ni", "Ni", "Ni", "Ni", "Ni", "Ni", "Ni", "Ni", "Ni", "Zr", "Zr", "Ge", "Zr", "Zr", "Ge", "Ni", "Ni", "Ni", "Ni", "Ge", "Ge", "Ni", "Ge", "Zr", "Ge", "Ge", "Ge", "Ge", "Ge", "Ge", "Ge", "Ge", "Ge", "Ge", "Ge", "Ge", "Ge", "Ge", "Ge", "Ge", "Ge", "Ge", "Ge", "Ge", "Ge", "Ge", "Ge", "Ge", "Ge", "Ge", "Ge", "Ge", "Ge", "Ge", "Ge", "Ge", "Ge", "Ge", "Ge", "Ge", "Ge", "Ge", "Ge", "Ge", "Ge", "Ge", "Ge", "Ge", "Ge", "Ge", "Ge", "Ge", "Ge", "Ge", "Ge", "Ge", "Ge", "Ge", "Ge", "Ge", "Ge", "Ge", "Ge", "Ge", "Ge", "Ge", "Ge", "Ge", "Zr", "Ge", "Ge", "Ge", "Ge", "Ni", "Ge", "Ge", "Ge", "Ge", "Ni", "Ni", "Ni", "Ni", "Ni", "Zr", "Zr", "Ni", "Zr", "Ni", "Zr", "Ni", "Ni", "Ni", "Ni", "Ni", "Ni", "Ni", "Ni", "Ni", "Zr", "Zr", "Ni", "Ni", "Ni", "Ni", "Zr", "Zr", "Ni", "Ni", "Ni", "Ni", "Ni", "Ni", "Ni", "Ni", "Zr", "Zr", "Ni", "Ni", "Ni", "Ni", "Zr", "Zr"], "cartesian_positions_angstrom": [[-6.926, 3.714, -15.842], [-9.18, 2.829, -15.823], [-1.843, 5.46, -15.772], [-4.133, 4.733, -15.734], [-7.759, -0.679, -15.212], [-0.283, 1.884, -15.158], [-2.717, 1.015, -15.069], [-5.276, 0.149, -15.044], [-8.467, -2.608, -14.108], [-9.646, 0.508, -14.116], [-7.366, 1.726, -14.015], [-2.192, 3.422, -13.98], [-3.421, -0.886, -13.806], [-5.839, 4.685, -13.745], [-0.625, 6.51, -13.743], [-4.592, 2.111, -13.621], [-7.87, -0.681, -12.667], [-0.189, 1.952, -12.454], [-5.465, 0.231, -12.449], [-2.622, 0.997, -12.384], [-8.198, 3.902, -11.916], [-9.908, 0.922, -11.864], [-6.176, 2.822, -11.169], [-2.015, 3.024, -11.152], [-3.431, 5.512, -11.084], [-6.17, -1.599, -11.008], [-0.787, -0.008, -10.987], [-7.475, 0.864, -10.941], [-4.282, 1.409, -10.769], [-6.057, 3.373, -8.822], [-1.985, 3.442, -8.667], [-0.058, 6.979, -8.612], [-7.946, 0.042, -8.616], [-3.999, 0.01, -8.609], [-4.062, 4.554, -7.862], [-8.004, -2.328, -7.855], [-10.014, 1.162, -7.816], [-2.03, 1.16, -7.731], [-5.987, 1.153, -7.709], [-8.027, -2.317, -5.325], [-4.013, 4.634, -5.325], [-6.02, 1.158, -5.325], [0.0, 4.634, -5.325], [-2.007, 1.158, -5.325], [-6.02, -1.158, -4.506], [-2.007, 5.793, -4.506], [-4.013, 2.317, -4.506], [-8.027, 2.317, -4.506], [0.0, 2.317, -4.506], [-6.02, -1.158, -2.048], [-2.007, 5.793, -2.048], [-4.013, 2.317, -2.048], [-8.027, 2.317, -2.048], [0.0, 2.317, -2.048], [-4.013, 0.0, -1.229], [0.0, 6.951, -1.229], [-2.007, 3.476, -1.229], [-6.02, 3.476, -1.229], [-8.027, 0.0, -1.229], [-4.013, 0.0, 1.229], [0.0, 6.951, 1.229], [-2.007, 3.476, 1.229], [-6.02, 3.476, 1.229], [-8.027, 0.0, 1.229], [-2.007, 1.158, 2.048], [-8.027, -2.317, 2.048], [0.0, 4.634, 2.048], [-4.013, 4.634, 2.048], [-6.02, 1.158, 2.048], [-2.007, 1.158, 4.506], [-8.027, -2.317, 4.506], [0.0, 4.634, 4.506], [-4.013, 4.634, 4.506], [-6.02, 1.158, 4.506], [0.0, 2.317, 5.325], [-6.02, -1.158, 5.325], [-8.027, 2.317, 5.325], [-2.007, 5.793, 5.325], [-4.013, 2.317, 5.325], [-1.967, 5.815, 7.731], [-8.021, 2.347, 7.756], [-10.011, -1.084, 7.787], [-6.008, -1.122, 7.841], [-3.98, 2.338, 7.87], [-10.018, -3.424, 8.545], [-3.93, -0.031, 8.644], [-6.055, 3.459, 8.682], [-1.974, 3.56, 8.701], [-8.037, 0.101, 8.712], [-7.624, -1.725, 10.686], [0.008, 0.1, 10.99], [-3.309, -0.321, 11.044], [-6.272, 2.69, 11.09], [-1.891, 4.015, 11.167], [-1.983, 1.429, 11.729], [-7.981, 0.873, 11.837], [-9.95, -0.992, 11.972], [-5.64, -0.513, 12.05], [-3.97, 2.583, 12.096], [-8.306, 3.157, 12.556], [-1.146, 5.833, 12.58], [-3.552, 4.89, 12.744], [-5.91, 4.148, 12.887], [-0.356, 0.967, 13.822], [-3.037, 0.394, 13.888], [-7.91, -1.286, 13.917], [-9.153, 1.26, 13.976], [-1.498, 3.574, 14.179], [-5.317, -0.792, 14.273], [-6.473, 1.83, 14.29], [-4.094, 2.91, 14.378], [-8.614, 3.415, 15.157], [-0.988, 6.025, 15.18], [-3.494, 5.094, 15.332], [-6.002, 4.225, 15.397], [-9.674, -1.113, 15.814], [-1.926, 1.581, 15.881], [-4.594, 0.742, 15.966], [-6.892, -0.15, 15.995], [-4.072, 3.141, 16.963], [-9.099, 1.341, 16.726], [-1.55, 3.903, 16.863], [-6.575, 2.148, 16.918], [-5.152, -1.27, 17.249], [-0.156, 0.414, 17.178], [-2.614, -0.487, 17.386], [-7.689, -2.235, 17.37], [-4.793, 1.063, 18.392], [-9.86, -0.702, 18.26], [-2.133, 1.976, 18.378], [-7.122, 0.229, 18.373], [-5.808, 3.441, 18.904], [-0.72, 5.178, 18.872], [-3.008, 4.4, 18.989], [-8.114, 2.605, 18.878], [-5.233, -1.047, 19.858], [-0.236, 0.689, 19.828], [-2.734, -0.151, 20.008], [-7.759, -1.985, 19.995], [-6.322, 1.514, 20.391], [-1.32, 3.249, 20.413], [-3.824, 2.385, 20.504], [-8.832, 0.536, 20.353]]}, "structure_relaxed_in_r2scan": {"lattice_angstrom": [[0.0, 6.951, 0.0], [-10.033, -3.476, 0.0], [0.851, 0.182, 37.083]], "species": ["Ni", "Ni", "Ni", "Ni", "Ni", "Ni", "Ni", "Ni", "Ni", "Ni", "Zr", "Zr", "Ge", "Zr", "Zr", "Ge", "Ni", "Ni", "Ni", "Ni", "Ge", "Ge", "Ni", "Ge", "Zr", "Ge", "Ge", "Ge", "Ge", "Ge", "Ge", "Ge", "Ge", "Ge", "Ge", "Ge", "Ge", "Ge", "Ge", "Ge", "Ge", "Ge", "Ge", "Ge", "Ge", "Ge", "Ge", "Ge", "Ge", "Ge", "Ge", "Ge", "Ge", "Ge", "Ge", "Ge", "Ge", "Ge", "Ge", "Ge", "Ge", "Ge", "Ge", "Ge", "Ge", "Ge", "Ge", "Ge", "Ge", "Ge", "Ge", "Ge", "Ge", "Ge", "Ge", "Ge", "Ge", "Ge", "Ge", "Ge", "Ge", "Ge", "Ge", "Ge", "Ge", "Ge", "Ge", "Ge", "Ge", "Zr", "Ge", "Ge", "Ge", "Ge", "Ni", "Ge", "Ge", "Ge", "Ge", "Ni", "Ni", "Ni", "Ni", "Ni", "Zr", "Zr", "Ni", "Zr", "Ni", "Zr", "Ni", "Ni", "Ni", "Ni", "Ni", "Ni", "Ni", "Ni", "Ni", "Zr", "Zr", "Ni", "Ni", "Ni", "Ni", "Zr", "Zr", "Ni", "Ni", "Ni", "Ni", "Ni", "Ni", "Ni", "Ni", "Zr", "Zr", "Ni", "Ni", "Ni", "Ni", "Zr", "Zr"], "cartesian_positions_angstrom": [[-6.928, 3.693, -15.839], [-9.194, 2.806, -15.824], [-1.811, 5.426, -15.758], [-4.102, 4.718, -15.738], [-7.787, -0.729, -15.202], [-0.228, 1.864, -15.152], [-2.707, 0.984, -15.085], [-5.255, 0.125, -15.029], [-8.439, -2.67, -14.087], [-9.689, 0.568, -14.16], [-7.373, 1.695, -14.06], [-2.178, 3.379, -13.99], [-3.41, -0.885, -13.79], [-5.815, 4.687, -13.741], [-0.621, 6.542, -13.725], [-4.579, 2.101, -13.604], [-7.883, -0.706, -12.696], [-0.216, 1.963, -12.473], [-5.562, 0.323, -12.411], [-2.59, 0.956, -12.342], [-8.218, 3.889, -11.88], [-9.918, 0.885, -11.885], [-6.145, 2.827, -11.125], [-2.087, 3.008, -11.174], [-3.524, 5.431, -11.083], [-6.215, -1.591, -11.046], [-0.8, -0.089, -10.971], [-7.535, 0.909, -10.957], [-4.266, 1.384, -10.764], [-6.048, 3.407, -8.807], [-1.97, 3.466, -8.679], [-0.056, 6.99, -8.608], [-7.952, 0.066, -8.621], [-4.012, 0.045, -8.597], [-4.054, 4.58, -7.859], [-8.0, -2.309, -7.864], [-10.01, 1.178, -7.81], [-2.027, 1.176, -7.735], [-5.996, 1.175, -7.713], [-8.027, -2.317, -5.325], [-4.013, 4.634, -5.325], [-6.02, 1.158, -5.325], [0.0, 4.634, -5.325], [-2.007, 1.158, -5.325], [-6.02, -1.158, -4.506], [-2.007, 5.793, -4.506], [-4.013, 2.317, -4.506], [-8.027, 2.317, -4.506], [0.0, 2.317, -4.506], [-6.02, -1.158, -2.048], [-2.007, 5.793, -2.048], [-4.013, 2.317, -2.048], [-8.027, 2.317, -2.048], [0.0, 2.317, -2.048], [-4.013, 0.0, -1.229], [0.0, 6.951, -1.229], [-2.007, 3.476, -1.229], [-6.02, 3.476, -1.229], [-8.027, 0.0, -1.229], [-4.013, 0.0, 1.229], [0.0, 6.951, 1.229], [-2.007, 3.476, 1.229], [-6.02, 3.476, 1.229], [-8.027, 0.0, 1.229], [-2.007, 1.158, 2.048], [-8.027, -2.317, 2.048], [0.0, 4.634, 2.048], [-4.013, 4.634, 2.048], [-6.02, 1.158, 2.048], [-2.007, 1.158, 4.506], [-8.027, -2.317, 4.506], [0.0, 4.634, 4.506], [-4.013, 4.634, 4.506], [-6.02, 1.158, 4.506], [0.0, 2.317, 5.325], [-6.02, -1.158, 5.325], [-8.027, 2.317, 5.325], [-2.007, 5.793, 5.325], [-4.013, 2.317, 5.325], [-1.987, 5.807, 7.72], [-8.016, 2.367, 7.749], [-10.008, -1.084, 7.816], [-6.015, -1.096, 7.87], [-3.956, 2.342, 7.861], [-10.037, -3.446, 8.521], [-3.925, -0.015, 8.644], [-6.026, 3.437, 8.688], [-1.965, 3.567, 8.714], [-8.038, 0.149, 8.739], [-7.704, -1.825, 10.579], [-0.022, 0.097, 10.966], [-3.369, -0.306, 11.048], [-6.293, 2.645, 11.098], [-1.86, 4.015, 11.195], [-1.994, 1.385, 11.727], [-7.93, 0.793, 11.835], [-9.971, -1.045, 11.968], [-5.682, -0.679, 11.921], [-3.965, 2.593, 12.081], [-8.342, 3.09, 12.519], [-1.075, 5.827, 12.62], [-3.51, 4.87, 12.754], [-5.944, 4.096, 12.892], [-0.357, 0.987, 13.842], [-2.999, 0.362, 13.901], [-7.891, -1.324, 13.88], [-9.116, 1.23, 14.021], [-1.481, 3.578, 14.198], [-5.32, -0.768, 14.166], [-6.469, 1.816, 14.305], [-4.078, 2.884, 14.372], [-8.604, 3.422, 15.158], [-0.968, 6.038, 15.194], [-3.537, 5.115, 15.321], [-5.967, 4.266, 15.385], [-9.646, -1.086, 15.798], [-1.926, 1.601, 15.893], [-4.585, 0.714, 15.946], [-6.887, -0.168, 15.968], [-4.07, 3.137, 16.948], [-9.093, 1.369, 16.732], [-1.556, 3.918, 16.857], [-6.564, 2.152, 16.906], [-5.146, -1.274, 17.286], [-0.149, 0.432, 17.189], [-2.615, -0.478, 17.37], [-7.683, -2.235, 17.34], [-4.778, 1.069, 18.381], [-9.87, -0.688, 18.24], [-2.15, 2.0, 18.38], [-7.123, 0.243, 18.346], [-5.812, 3.465, 18.88], [-0.737, 5.208, 18.86], [-3.044, 4.429, 18.962], [-8.129, 2.637, 18.864], [-5.265, -1.006, 19.875], [-0.263, 0.738, 19.826], [-2.761, -0.113, 19.99], [-7.787, -1.956, 19.94], [-6.351, 1.546, 20.361], [-1.341, 3.28, 20.393], [-3.861, 2.423, 20.491], [-8.847, 0.552, 20.302]]}}, {"contact_face": "(10-10)", "contact_strains_percent": [2.5, -3.2], "area_angstrom2": 111.6, "formula": "Ge118Ni88Zr33", "electron_barrier_eV": 0.4, "hole_barrier_eV": 0.25, "interface_energy_J_per_m2": 0.73, "rough_electron_barriers_at_the_semiconductors_upper_and_lower_faces_from_the_field_in_its_middle_eV": [0.48, 0.33], "depth_of_the_deepest_atom_whose_bonding_differs_from_the_bulks_angstrom": 4.2, "k_mesh": [4, 2, 1], "largest_force_eV_per_angstrom": 0.079, "relaxation_settled": true, "thickest_mixed_layer_angstrom": 2.5, "contact_atoms": 121, "contact_atoms_over_3.6_angstrom_from_the_semiconductors": 69, "structure_from_the_learned_potential": {"lattice_angstrom": [[0.0, 6.951, 0.0], [-16.053, 0.0, 0.0], [-1.808, -2.496, 37.831]], "species": ["Ni", "Ni", "Ni", "Ni", "Ni", "Ni", "Ni", "Ni", "Ni", "Ni", "Ni", "Ni", "Ni", "Zr", "Ni", "Ni", "Zr", "Zr", "Zr", "Zr", "Zr", "Zr", "Zr", "Ni", "Zr", "Zr", "Ni", "Ni", "Ni", "Ni", "Ni", "Ni", "Ni", "Ni", "Ge", "Ge", "Ge", "Ge", "Ni", "Ge", "Ge", "Ni", "Ge", "Ni", "Ge", "Ni", "Zr", "Ni", "Zr", "Ni", "Ge", "Ge", "Ge", "Ge", "Ge", "Ge", "Ge", "Ge", "Ge", "Ge", "Ge", "Ge", "Ge", "Ge", "Ge", "Ge", "Ge", "Ge", "Ge", "Ge", "Ge", "Ge", "Ge", "Ge", "Ge", "Ge", "Ge", "Ge", "Ge", "Ge", "Ge", "Ge", "Ge", "Ge", "Ge", "Ge", "Ge", "Ge", "Ge", "Ge", "Ge", "Ge", "Ge", "Ge", "Ge", "Ge", "Ge", "Ge", "Ge", "Ge", "Ge", "Ge", "Ge", "Ge", "Ge", "Ge", "Ge", "Ge", "Ge", "Ge", "Ge", "Ge", "Ge", "Ge", "Ge", "Ge", "Ge", "Ge", "Ge", "Ge", "Ge", "Ge", "Ge", "Ge", "Ge", "Ge", "Ge", "Ge", "Ge", "Ge", "Ge", "Ge", "Ge", "Ge", "Ge", "Ge", "Ge", "Ge", "Ge", "Ge", "Ge", "Ge", "Ge", "Ge", "Ge", "Ge", "Zr", "Ge", "Ge", "Ge", "Ge", "Ge", "Ge", "Ge", "Ge", "Ni", "Ge", "Ge", "Ge", "Ni", "Ni", "Ge", "Ni", "Ni", "Ni", "Ni", "Ni", "Ni", "Ni", "Ge", "Ge", "Zr", "Ni", "Zr", "Zr", "Ni", "Zr", "Zr", "Ni", "Zr", "Zr", "Ni", "Ni", "Zr", "Ni", "Zr", "Zr", "Ni", "Ni", "Ni", "Ni", "Ni", "Ni", "Ni", "Ni", "Ni", "Ni", "Ni", "Ni", "Ni", "Ni", "Ni", "Ni", "Ni", "Ni", "Ni", "Ni", "Ni", "Ni", "Ni", "Ni", "Ni", "Ni", "Ni", "Zr", "Zr", "Zr", "Zr", "Zr", "Zr", "Zr", "Zr", "Zr", "Zr", "Ni", "Ni", "Ni", "Ni", "Ni", "Ni", "Ni", "Ni", "Ni", "Ni", "Ni", "Ni", "Ni", "Ni", "Ni"], "cartesian_positions_angstrom": [[-14.036, 4.267, -15.749], [-12.276, 2.003, -15.733], [-2.641, 3.38, -15.676], [-4.386, 5.657, -15.638], [-5.853, 0.68, -15.603], [-1.158, 1.431, -15.634], [-7.569, 2.922, -15.597], [-9.113, 4.878, -15.61], [-10.813, 0.091, -15.621], [-15.518, 6.2, -15.612], [-6.727, 5.248, -15.088], [-0.276, 3.838, -15.095], [-13.197, 6.583, -15.008], [-14.727, 1.777, -14.884], [-9.958, 2.516, -14.869], [-3.518, 1.056, -14.829], [-11.633, 4.513, -14.812], [-8.32, 0.447, -14.766], [-1.926, 5.835, -14.761], [-5.055, 3.183, -14.639], [-1.72, 2.595, -13.342], [-11.823, 1.172, -13.328], [-5.358, 6.495, -13.27], [-10.043, 6.069, -13.286], [-8.2, 4.079, -13.27], [-14.72, 4.924, -13.308], [-0.212, 0.359, -13.151], [-6.796, 1.777, -12.835], [-2.666, 0.095, -12.68], [-10.685, 3.669, -12.597], [-9.346, 1.637, -12.516], [-3.551, 4.638, -12.391], [-4.156, 1.944, -12.214], [-1.09, 5.324, -12.125], [-12.055, 5.487, -12.097], [-14.811, 1.86, -12.046], [-8.114, 6.672, -11.981], [-5.654, 3.675, -11.871], [-13.026, 3.21, -11.514], [-4.095, 6.701, -10.907], [-15.277, 6.363, -10.928], [-12.88, 0.645, -10.924], [-2.031, 3.641, -10.868], [-15.504, 3.811, -10.952], [-11.01, 2.18, -10.82], [-6.344, 0.465, -10.646], [-1.504, 0.966, -10.609], [-7.079, 4.962, -10.645], [-8.075, 2.448, -10.432], [-13.344, 5.31, -10.18], [-14.086, 3.349, -9.026], [-7.884, 6.901, -8.828], [-6.001, 3.618, -8.799], [-12.033, 6.914, -8.803], [-10.132, 3.369, -8.636], [-3.952, 0.033, -8.503], [-2.002, 3.535, -8.459], [-15.912, 6.89, -8.492], [-8.048, 4.619, -7.852], [-6.003, 1.257, -7.855], [-12.147, 4.584, -7.896], [-9.97, 1.044, -7.833], [-15.936, 4.547, -7.769], [-13.922, 1.186, -7.795], [-4.047, 4.656, -7.75], [-1.927, 1.179, -7.729], [-6.02, 1.158, -5.325], [-8.027, 4.634, -5.325], [-2.007, 1.158, -5.325], [-4.013, 4.634, -5.325], [-14.047, 1.158, -5.325], [0.0, 4.634, -5.325], [-10.033, 1.158, -5.325], [-12.04, 4.634, -5.325], [-4.013, 2.317, -4.506], [-6.02, 5.793, -4.506], [0.0, 2.317, -4.506], [-2.007, 5.793, -4.506], [-12.04, 2.317, -4.506], [-14.047, 5.793, -4.506], [-8.027, 2.317, -4.506], [-10.033, 5.793, -4.506], [-4.013, 2.317, -2.048], [-6.02, 5.793, -2.048], [0.0, 2.317, -2.048], [-2.007, 5.793, -2.048], [-12.04, 2.317, -2.048], [-14.047, 5.793, -2.048], [-8.027, 2.317, -2.048], [-10.033, 5.793, -2.048], [-2.007, 3.476, -1.229], [-4.013, 6.951, -1.229], [-14.047, 3.476, -1.229], [0.0, 6.951, -1.229], [-10.033, 3.476, -1.229], [-12.04, 6.951, -1.229], [-6.02, 3.476, -1.229], [-8.027, 6.951, -1.229], [-2.007, 3.476, 1.229], [-4.013, 6.951, 1.229], [-14.047, 3.476, 1.229], [0.0, 6.951, 1.229], [-10.033, 3.476, 1.229], [-12.04, 6.951, 1.229], [-6.02, 3.476, 1.229], [-8.027, 6.951, 1.229], [0.0, 4.634, 2.048], [-2.007, 1.158, 2.048], [-12.04, 4.634, 2.048], [-14.047, 1.158, 2.048], [-8.027, 4.634, 2.048], [-10.033, 1.158, 2.048], [-4.013, 4.634, 2.048], [-6.02, 1.158, 2.048], [0.0, 4.634, 4.506], [-2.007, 1.158, 4.506], [-12.04, 4.634, 4.506], [-14.047, 1.158, 4.506], [-8.027, 4.634, 4.506], [-10.033, 1.158, 4.506], [-4.013, 4.634, 4.506], [-6.02, 1.158, 4.506], [-14.047, 5.793, 5.325], [0.0, 2.317, 5.325], [-10.033, 5.793, 5.325], [-12.04, 2.317, 5.325], [-6.02, 5.793, 5.325], [-8.027, 2.317, 5.325], [-2.007, 5.793, 5.325], [-4.013, 2.317, 5.325], [-14.055, 5.819, 7.744], [-10.131, 5.732, 7.761], [-7.994, 2.271, 7.754], [-11.934, 2.262, 7.764], [-2.198, 5.862, 7.84], [-0.004, 2.381, 7.846], [-6.072, 5.767, 7.817], [-4.064, 2.296, 7.82], [-0.073, 6.947, 8.488], [-8.135, 6.886, 8.491], [-13.921, 3.485, 8.501], [-9.926, 3.45, 8.668], [-12.094, 6.923, 8.753], [-2.033, 3.591, 8.771], [-6.077, 3.44, 8.772], [-4.226, 6.934, 8.993], [-3.941, 2.282, 10.663], [-15.516, 6.823, 10.855], [-13.181, 3.444, 10.864], [-8.039, 6.73, 10.918], [-13.136, 0.9, 10.978], [-6.903, 2.241, 11.059], [-9.36, 3.876, 11.113], [-11.47, 5.402, 11.117], [-2.317, 4.559, 11.252], [-5.631, 0.073, 11.265], [-5.011, 4.769, 11.489], [-1.643, 1.085, 11.525], [-15.345, 4.328, 11.649], [-3.269, 6.423, 12.282], [-7.44, 4.96, 12.277], [-9.758, 0.892, 12.351], [-1.052, 3.216, 12.65], [-11.002, 2.82, 12.732], [-11.892, 0.111, 12.821], [-12.702, 4.614, 12.984], [-5.938, 3.1, 12.97], [-8.451, 2.82, 13.067], [-15.836, 1.199, 13.008], [-4.595, 1.179, 13.149], [-14.196, 6.498, 13.213], [-0.977, 5.912, 13.663], [-5.374, 5.647, 13.688], [-10.016, 5.095, 13.713], [-7.25, 0.525, 13.741], [-2.247, 1.358, 13.809], [-13.403, 2.198, 13.772], [-3.485, 3.734, 13.818], [-14.986, 4.291, 13.977], [-10.185, 1.388, 15.114], [-7.016, 4.125, 15.157], [-11.687, 3.499, 15.316], [-5.372, 2.04, 15.326], [-0.531, 2.694, 15.288], [-14.954, 0.59, 15.366], [-3.727, 6.823, 15.409], [-13.159, 5.582, 15.475], [-8.566, 6.25, 15.573], [-2.121, 4.799, 15.684], [-1.243, 0.191, 16.112], [-6.228, 6.617, 16.106], [-14.091, 3.071, 16.125], [-3.019, 2.453, 16.133], [-9.398, 3.881, 16.125], [-4.539, 4.395, 16.14], [-15.805, 5.221, 16.148], [-12.607, 1.168, 16.152], [-7.717, 1.627, 16.119], [-10.803, 5.827, 16.222], [-9.307, 0.309, 17.594], [-6.102, 3.011, 17.484], [-15.701, 1.624, 17.515], [-12.434, 4.4, 17.585], [-2.902, 5.797, 17.667], [-10.975, 2.475, 17.502], [-7.791, 5.234, 17.578], [-1.353, 3.786, 17.643], [-14.217, 6.661, 17.554], [-4.631, 1.07, 17.526], [-13.338, 2.079, 18.269], [-10.118, 4.84, 18.324], [-3.757, 3.421, 18.256], [-0.519, 6.202, 18.273], [-6.951, 0.656, 18.247], [-11.733, 6.951, 18.429], [-8.531, 2.759, 18.403], [-2.136, 1.332, 18.374], [-14.947, 4.141, 18.384], [-5.373, 5.508, 18.436], [-11.734, 3.447, 19.935], [-8.532, 6.246, 19.95], [-2.145, 4.791, 19.945], [-14.947, 0.659, 19.878], [-5.343, 2.042, 19.907], [-10.13, 1.378, 20.097], [-6.943, 4.142, 20.083], [-0.525, 2.744, 19.999], [-13.331, 5.512, 20.015], [-3.74, 6.882, 20.042], [-14.208, 3.151, 20.728], [-11.01, 5.971, 20.82], [-4.608, 4.538, 20.824], [-1.369, 0.334, 20.681], [-7.758, 1.744, 20.764], [-12.486, 0.956, 20.784], [-9.295, 3.764, 20.747], [-2.884, 2.323, 20.716], [-15.711, 5.096, 20.719], [-6.078, 6.499, 20.842]]}, "structure_relaxed_in_r2scan": {"lattice_angstrom": [[0.0, 6.951, 0.0], [-16.053, 0.0, 0.0], [-1.792, -2.503, 37.785]], "species": ["Ni", "Ni", "Ni", "Ni", "Ni", "Ni", "Ni", "Ni", "Ni", "Ni", "Ni", "Ni", "Ni", "Zr", "Ni", "Ni", "Zr", "Zr", "Zr", "Zr", "Zr", "Zr", "Zr", "Ni", "Zr", "Zr", "Ni", "Ni", "Ni", "Ni", "Ni", "Ni", "Ni", "Ni", "Ge", "Ge", "Ge", "Ge", "Ni", "Ge", "Ge", "Ni", "Ge", "Ni", "Ge", "Ni", "Zr", "Ni", "Zr", "Ni", "Ge", "Ge", "Ge", "Ge", "Ge", "Ge", "Ge", "Ge", "Ge", "Ge", "Ge", "Ge", "Ge", "Ge", "Ge", "Ge", "Ge", "Ge", "Ge", "Ge", "Ge", "Ge", "Ge", "Ge", "Ge", "Ge", "Ge", "Ge", "Ge", "Ge", "Ge", "Ge", "Ge", "Ge", "Ge", "Ge", "Ge", "Ge", "Ge", "Ge", "Ge", "Ge", "Ge", "Ge", "Ge", "Ge", "Ge", "Ge", "Ge", "Ge", "Ge", "Ge", "Ge", "Ge", "Ge", "Ge", "Ge", "Ge", "Ge", "Ge", "Ge", "Ge", "Ge", "Ge", "Ge", "Ge", "Ge", "Ge", "Ge", "Ge", "Ge", "Ge", "Ge", "Ge", "Ge", "Ge", "Ge", "Ge", "Ge", "Ge", "Ge", "Ge", "Ge", "Ge", "Ge", "Ge", "Ge", "Ge", "Ge", "Ge", "Ge", "Ge", "Ge", "Ge", "Ge", "Ge", "Zr", "Ge", "Ge", "Ge", "Ge", "Ge", "Ge", "Ge", "Ge", "Ni", "Ge", "Ge", "Ge", "Ni", "Ni", "Ge", "Ni", "Ni", "Ni", "Ni", "Ni", "Ni", "Ni", "Ge", "Ge", "Zr", "Ni", "Zr", "Zr", "Ni", "Zr", "Zr", "Ni", "Zr", "Zr", "Ni", "Ni", "Zr", "Ni", "Zr", "Zr", "Ni", "Ni", "Ni", "Ni", "Ni", "Ni", "Ni", "Ni", "Ni", "Ni", "Ni", "Ni", "Ni", "Ni", "Ni", "Ni", "Ni", "Ni", "Ni", "Ni", "Ni", "Ni", "Ni", "Ni", "Ni", "Ni", "Ni", "Zr", "Zr", "Zr", "Zr", "Zr", "Zr", "Zr", "Zr", "Zr", "Zr", "Ni", "Ni", "Ni", "Ni", "Ni", "Ni", "Ni", "Ni", "Ni", "Ni", "Ni", "Ni", "Ni", "Ni", "Ni"], "cartesian_positions_angstrom": [[-14.072, 4.286, -15.734], [-12.284, 2.01, -15.726], [-2.643, 3.389, -15.678], [-4.394, 5.654, -15.638], [-5.864, 0.68, -15.596], [-1.159, 1.435, -15.616], [-7.585, 2.912, -15.589], [-9.131, 4.874, -15.611], [-10.825, 0.091, -15.615], [-15.526, 6.222, -15.585], [-6.737, 5.243, -15.1], [-0.291, 3.833, -15.087], [-13.196, 6.592, -14.982], [-14.728, 1.816, -14.823], [-9.971, 2.513, -14.881], [-3.531, 1.046, -14.846], [-11.661, 4.498, -14.79], [-8.332, 0.441, -14.775], [-1.931, 5.826, -14.736], [-5.079, 3.168, -14.665], [-1.79, 2.563, -13.351], [-11.792, 1.207, -13.336], [-5.347, 6.474, -13.296], [-10.045, 6.094, -13.289], [-8.215, 4.085, -13.293], [-14.778, 4.974, -13.297], [-0.252, 0.357, -13.174], [-6.806, 1.771, -12.903], [-2.699, 0.076, -12.66], [-10.646, 3.713, -12.592], [-9.332, 1.654, -12.478], [-3.516, 4.596, -12.367], [-4.261, 1.874, -12.322], [-1.08, 5.364, -12.051], [-12.075, 5.52, -12.167], [-14.883, 1.82, -11.964], [-8.098, 6.649, -12.009], [-5.663, 3.63, -11.878], [-13.031, 3.182, -11.746], [-4.168, 6.696, -10.906], [-15.271, 6.388, -10.85], [-12.88, 0.677, -10.9], [-1.874, 3.596, -10.869], [-15.455, 3.84, -10.933], [-11.028, 2.238, -10.836], [-6.4, 0.508, -10.657], [-1.554, 0.918, -10.615], [-6.989, 4.975, -10.621], [-8.097, 2.492, -10.384], [-13.348, 5.251, -10.284], [-14.135, 3.428, -8.925], [-7.864, 6.892, -8.85], [-5.978, 3.624, -8.802], [-12.038, 6.904, -8.822], [-10.174, 3.367, -8.617], [-3.903, 0.032, -8.518], [-2.001, 3.552, -8.466], [-15.911, 6.926, -8.442], [-8.055, 4.603, -7.862], [-5.975, 1.243, -7.87], [-12.158, 4.608, -7.866], [-9.97, 1.027, -7.842], [-15.983, 4.596, -7.736], [-13.916, 1.208, -7.799], [-4.042, 4.662, -7.741], [-1.896, 1.196, -7.717], [-6.02, 1.158, -5.325], [-8.027, 4.634, -5.325], [-2.007, 1.158, -5.325], [-4.013, 4.634, -5.325], [-14.047, 1.158, -5.325], [0.0, 4.634, -5.325], [-10.033, 1.158, -5.325], [-12.04, 4.634, -5.325], [-4.013, 2.317, -4.506], [-6.02, 5.793, -4.506], [0.0, 2.317, -4.506], [-2.007, 5.793, -4.506], [-12.04, 2.317, -4.506], [-14.047, 5.793, -4.506], [-8.027, 2.317, -4.506], [-10.033, 5.793, -4.506], [-4.013, 2.317, -2.048], [-6.02, 5.793, -2.048], [0.0, 2.317, -2.048], [-2.007, 5.793, -2.048], [-12.04, 2.317, -2.048], [-14.047, 5.793, -2.048], [-8.027, 2.317, -2.048], [-10.033, 5.793, -2.048], [-2.007, 3.476, -1.229], [-4.013, 6.951, -1.229], [-14.047, 3.476, -1.229], [0.0, 6.951, -1.229], [-10.033, 3.476, -1.229], [-12.04, 6.951, -1.229], [-6.02, 3.476, -1.229], [-8.027, 6.951, -1.229], [-2.007, 3.476, 1.229], [-4.013, 6.951, 1.229], [-14.047, 3.476, 1.229], [0.0, 6.951, 1.229], [-10.033, 3.476, 1.229], [-12.04, 6.951, 1.229], [-6.02, 3.476, 1.229], [-8.027, 6.951, 1.229], [0.0, 4.634, 2.048], [-2.007, 1.158, 2.048], [-12.04, 4.634, 2.048], [-14.047, 1.158, 2.048], [-8.027, 4.634, 2.048], [-10.033, 1.158, 2.048], [-4.013, 4.634, 2.048], [-6.02, 1.158, 2.048], [0.0, 4.634, 4.506], [-2.007, 1.158, 4.506], [-12.04, 4.634, 4.506], [-14.047, 1.158, 4.506], [-8.027, 4.634, 4.506], [-10.033, 1.158, 4.506], [-4.013, 4.634, 4.506], [-6.02, 1.158, 4.506], [-14.047, 5.793, 5.325], [0.0, 2.317, 5.325], [-10.033, 5.793, 5.325], [-12.04, 2.317, 5.325], [-6.02, 5.793, 5.325], [-8.027, 2.317, 5.325], [-2.007, 5.793, 5.325], [-4.013, 2.317, 5.325], [-14.085, 5.815, 7.75], [-10.146, 5.746, 7.764], [-8.0, 2.285, 7.755], [-11.949, 2.28, 7.762], [-2.228, 5.856, 7.861], [-0.025, 2.376, 7.855], [-6.09, 5.741, 7.817], [-4.067, 2.259, 7.806], [-0.096, 6.945, 8.495], [-8.147, 6.897, 8.476], [-13.944, 3.48, 8.499], [-9.944, 3.46, 8.668], [-12.128, 6.937, 8.717], [-2.057, 3.568, 8.765], [-6.071, 3.414, 8.791], [-4.266, 6.91, 8.983], [-3.966, 2.28, 10.647], [-15.484, 6.878, 10.87], [-13.196, 3.468, 10.868], [-8.039, 6.745, 10.905], [-13.11, 0.922, 10.946], [-6.91, 2.207, 11.093], [-9.383, 3.879, 11.115], [-11.449, 5.396, 11.12], [-2.308, 4.572, 11.274], [-5.639, 0.029, 11.269], [-4.986, 4.742, 11.469], [-1.64, 1.117, 11.518], [-15.335, 4.395, 11.647], [-3.261, 6.435, 12.292], [-7.425, 4.962, 12.239], [-9.755, 0.868, 12.39], [-1.008, 3.232, 12.665], [-10.981, 2.821, 12.747], [-11.911, 0.118, 12.808], [-12.701, 4.61, 12.991], [-5.918, 3.123, 12.97], [-8.438, 2.841, 13.038], [-15.831, 1.206, 13.005], [-4.598, 1.194, 13.124], [-14.182, 6.51, 13.193], [-0.967, 5.928, 13.684], [-5.364, 5.646, 13.686], [-10.013, 5.09, 13.726], [-7.238, 0.507, 13.752], [-2.247, 1.371, 13.805], [-13.402, 2.203, 13.736], [-3.471, 3.735, 13.819], [-14.975, 4.304, 13.967], [-10.149, 1.386, 15.128], [-7.027, 4.107, 15.139], [-11.677, 3.478, 15.317], [-5.364, 2.037, 15.32], [-0.512, 2.704, 15.293], [-14.95, 0.58, 15.354], [-3.723, 6.826, 15.398], [-13.144, 5.575, 15.464], [-8.554, 6.235, 15.591], [-2.112, 4.805, 15.687], [-1.231, 0.196, 16.103], [-6.219, 6.596, 16.089], [-14.068, 3.07, 16.104], [-3.01, 2.451, 16.113], [-9.397, 3.867, 16.128], [-4.533, 4.404, 16.122], [-15.795, 5.221, 16.136], [-12.605, 1.154, 16.131], [-7.696, 1.612, 16.135], [-10.784, 5.802, 16.228], [-9.297, 0.301, 17.6], [-6.085, 3.014, 17.48], [-15.68, 1.63, 17.508], [-12.424, 4.392, 17.576], [-2.885, 5.81, 17.66], [-10.972, 2.452, 17.49], [-7.785, 5.21, 17.586], [-1.347, 3.793, 17.639], [-14.212, 6.66, 17.542], [-4.622, 1.07, 17.519], [-13.336, 2.071, 18.265], [-10.116, 4.824, 18.335], [-3.742, 3.424, 18.25], [-0.509, 6.204, 18.269], [-6.935, 0.64, 18.256], [-11.737, 6.939, 18.4], [-8.524, 2.745, 18.378], [-2.119, 1.339, 18.344], [-14.934, 4.144, 18.362], [-5.355, 5.506, 18.402], [-11.732, 3.438, 19.913], [-8.528, 6.233, 19.931], [-2.126, 4.797, 19.928], [-14.949, 0.653, 19.867], [-5.325, 2.042, 19.88], [-10.129, 1.366, 20.052], [-6.932, 4.138, 20.036], [-0.515, 2.749, 19.968], [-13.33, 5.506, 19.98], [-3.724, 6.883, 20.001], [-14.206, 3.135, 20.696], [-11.01, 5.958, 20.775], [-4.593, 4.534, 20.779], [-1.364, 0.327, 20.658], [-7.751, 1.728, 20.715], [-12.483, 0.958, 20.746], [-9.286, 3.755, 20.703], [-2.863, 2.332, 20.684], [-15.704, 5.097, 20.712], [-6.065, 6.5, 20.798]]}}, {"contact_face": "(10-11)", "contact_strains_percent": [6.7, -0.7], "area_angstrom2": 69.7, "formula": "Ge77Ni47Zr18", "electron_barrier_eV": 0.37, "hole_barrier_eV": 0.28, "interface_energy_J_per_m2": 0.59, "rough_electron_barriers_at_the_semiconductors_upper_and_lower_faces_from_the_field_in_its_middle_eV": [0.66, 0.09], "depth_of_the_deepest_atom_whose_bonding_differs_from_the_bulks_angstrom": 4.2, "k_mesh": [4, 4, 1], "largest_force_eV_per_angstrom": 0.079, "relaxation_settled": true, "thickest_mixed_layer_angstrom": 2.3, "contact_atoms": 65, "contact_atoms_over_3.6_angstrom_from_the_semiconductors": 35, "structure_from_the_learned_potential": {"lattice_angstrom": [[0.0, 6.951, 0.0], [-10.033, -3.476, 0.0], [3.054, 1.099, 37.169]], "species": ["Ni", "Ni", "Ni", "Ni", "Ni", "Ni", "Ni", "Ni", "Ni", "Zr", "Ni", "Zr", "Ni", "Ni", "Zr", "Zr", "Ni", "Ge", "Ni", "Ni", "Ge", "Ge", "Ge", "Ge", "Ge", "Ge", "Ge", "Zr", "Zr", "Ge", "Ge", "Ge", "Ge", "Ge", "Ge", "Ge", "Ge", "Ge", "Ge", "Ge", "Ge", "Ge", "Ge", "Ge", "Ge", "Ge", "Ge", "Ge", "Ge", "Ge", "Ge", "Ge", "Ge", "Ge", "Ge", "Ge", "Ge", "Ge", "Ge", "Ge", "Ge", "Ge", "Ge", "Ge", "Ge", "Ge", "Ge", "Ge", "Ge", "Ge", "Ge", "Ge", "Ge", "Ge", "Ge", "Ge", "Ge", "Ge", "Ge", "Ge", "Ge", "Ge", "Ge", "Ge", "Ge", "Ge", "Ge", "Ge", "Ge", "Ge", "Ge", "Ge", "Ge", "Ge", "Ge", "Ge", "Ge", "Ni", "Ni", "Ni", "Ni", "Ge", "Zr", "Zr", "Ni", "Zr", "Ni", "Zr", "Ni", "Ni", "Ni", "Ni", "Ni", "Ni", "Ni", "Ni", "Ni", "Ni", "Zr", "Zr", "Ni", "Ni", "Ni", "Ni", "Zr", "Zr", "Ni", "Ni", "Ni", "Ni", "Ni", "Ni", "Ni", "Ni", "Zr", "Zr", "Ni", "Ni", "Ni", "Ni", "Zr", "Zr"], "cartesian_positions_angstrom": [[-6.888, -1.293, -15.741], [-4.486, -0.447, -15.766], [-1.839, 0.406, -15.728], [-9.533, -2.238, -15.662], [-3.452, 4.003, -15.258], [-5.906, 3.086, -15.198], [-0.904, 4.917, -15.13], [-8.518, 2.292, -15.066], [-3.865, 1.676, -14.364], [-1.349, 2.416, -14.178], [-8.869, -0.066, -14.145], [-6.272, 0.664, -14.066], [-5.219, 5.002, -14.006], [-0.287, -0.075, -13.646], [-7.9, -2.492, -13.616], [-2.929, -0.756, -13.639], [-3.321, 3.637, -12.882], [-0.274, 4.75, -12.771], [-5.742, 2.999, -12.666], [-8.053, 1.892, -12.574], [-5.827, -1.343, -11.895], [-3.971, 1.56, -12.065], [-8.221, -0.342, -11.719], [-0.658, 0.759, -11.44], [-1.556, 3.215, -11.261], [-7.364, 3.469, -10.961], [-2.937, -0.332, -10.812], [-6.058, 1.073, -10.465], [-4.146, 4.153, -10.468], [-0.008, 0.042, -8.927], [-8.108, -0.086, -8.854], [-1.932, 3.424, -8.691], [-6.152, 3.437, -8.622], [-3.956, -0.028, -8.55], [-9.999, 1.22, -7.889], [-8.132, -2.32, -7.805], [-1.92, 1.128, -7.771], [-6.126, 1.092, -7.733], [-4.011, 4.582, -7.734], [-8.027, -2.317, -5.325], [-4.013, 4.634, -5.325], [-6.02, 1.158, -5.325], [0.0, 4.634, -5.325], [-2.007, 1.158, -5.325], [-6.02, -1.158, -4.506], [-2.007, 5.793, -4.506], [-4.013, 2.317, -4.506], [-8.027, 2.317, -4.506], [0.0, 2.317, -4.506], [-6.02, -1.158, -2.048], [-2.007, 5.793, -2.048], [-4.013, 2.317, -2.048], [-8.027, 2.317, -2.048], [0.0, 2.317, -2.048], [-4.013, 0.0, -1.229], [0.0, 6.951, -1.229], [-2.007, 3.476, -1.229], [-6.02, 3.476, -1.229], [-8.027, 0.0, -1.229], [-4.013, 0.0, 1.229], [0.0, 6.951, 1.229], [-2.007, 3.476, 1.229], [-6.02, 3.476, 1.229], [-8.027, 0.0, 1.229], [-2.007, 1.158, 2.048], [-8.027, -2.317, 2.048], [0.0, 4.634, 2.048], [-4.013, 4.634, 2.048], [-6.02, 1.158, 2.048], [-2.007, 1.158, 4.506], [-8.027, -2.317, 4.506], [0.0, 4.634, 4.506], [-4.013, 4.634, 4.506], [-6.02, 1.158, 4.506], [0.0, 2.317, 5.325], [-6.02, -1.158, 5.325], [-8.027, 2.317, 5.325], [-2.007, 5.793, 5.325], [-4.013, 2.317, 5.325], [-0.011, 2.35, 7.767], [-2.045, 5.8, 7.764], [-8.027, 2.29, 7.795], [-4.014, 2.308, 7.785], [-5.95, -1.126, 7.848], [-0.024, 0.009, 8.462], [-6.045, 3.472, 8.604], [-2.034, 3.491, 8.626], [-8.007, -0.042, 8.652], [-3.916, 0.063, 8.783], [-0.368, 0.242, 10.847], [-6.43, 3.47, 11.044], [-2.235, 3.095, 11.074], [-7.971, -0.415, 11.112], [-2.921, 0.596, 11.132], [-4.228, 4.389, 11.887], [-5.951, 1.016, 12.028], [-9.349, 1.735, 11.997], [-0.136, 2.931, 12.041], [-8.429, -2.567, 12.039], [-6.333, -1.342, 12.7], [-4.124, -0.359, 12.83], [-0.214, 1.114, 13.52], [-1.882, 5.222, 13.555], [-6.746, 3.177, 13.9], [-9.316, 2.576, 14.138], [-8.334, -0.043, 14.184], [-4.428, 4.446, 14.152], [-3.313, 1.826, 14.182], [-5.764, 0.722, 14.344], [-1.009, 2.999, 14.425], [-6.249, -1.519, 15.319], [-3.741, -0.578, 15.334], [-1.268, 0.19, 15.371], [-8.677, -2.417, 15.413], [-2.773, 3.868, 15.851], [-0.203, 4.737, 15.883], [-5.092, 2.907, 15.903], [-7.814, 1.971, 15.953], [-0.634, 2.258, 16.904], [-5.644, 0.471, 16.942], [-3.158, 1.457, 16.86], [-8.164, -0.327, 16.89], [-9.576, 3.153, 17.257], [-4.56, 4.884, 17.238], [-2.1, 5.827, 17.465], [-7.069, 4.077, 17.459], [-9.876, 0.844, 18.285], [-4.918, 2.558, 18.343], [-2.668, 3.377, 18.323], [-7.612, 1.633, 18.388], [-8.97, -1.568, 18.949], [-3.972, 0.169, 18.968], [-1.688, 0.992, 18.962], [-6.681, -0.764, 19.028], [-9.518, 2.945, 19.879], [-4.515, 4.654, 19.931], [-2.071, 5.663, 20.098], [-7.047, 3.89, 20.109], [-8.438, 0.371, 20.4], [-3.427, 2.107, 20.408], [-0.963, 3.107, 20.296], [-5.958, 1.341, 20.443]]}, "structure_relaxed_in_r2scan": {"lattice_angstrom": [[0.0, 6.951, 0.0], [-10.033, -3.476, 0.0], [3.107, 1.055, 37.124]], "species": ["Ni", "Ni", "Ni", "Ni", "Ni", "Ni", "Ni", "Ni", "Ni", "Zr", "Ni", "Zr", "Ni", "Ni", "Zr", "Zr", "Ni", "Ge", "Ni", "Ni", "Ge", "Ge", "Ge", "Ge", "Ge", "Ge", "Ge", "Zr", "Zr", "Ge", "Ge", "Ge", "Ge", "Ge", "Ge", "Ge", "Ge", "Ge", "Ge", "Ge", "Ge", "Ge", "Ge", "Ge", "Ge", "Ge", "Ge", "Ge", "Ge", "Ge", "Ge", "Ge", "Ge", "Ge", "Ge", "Ge", "Ge", "Ge", "Ge", "Ge", "Ge", "Ge", "Ge", "Ge", "Ge", "Ge", "Ge", "Ge", "Ge", "Ge", "Ge", "Ge", "Ge", "Ge", "Ge", "Ge", "Ge", "Ge", "Ge", "Ge", "Ge", "Ge", "Ge", "Ge", "Ge", "Ge", "Ge", "Ge", "Ge", "Ge", "Ge", "Ge", "Ge", "Ge", "Ge", "Ge", "Ge", "Ni", "Ni", "Ni", "Ni", "Ge", "Zr", "Zr", "Ni", "Zr", "Ni", "Zr", "Ni", "Ni", "Ni", "Ni", "Ni", "Ni", "Ni", "Ni", "Ni", "Ni", "Zr", "Zr", "Ni", "Ni", "Ni", "Ni", "Zr", "Zr", "Ni", "Ni", "Ni", "Ni", "Ni", "Ni", "Ni", "Ni", "Zr", "Zr", "Ni", "Ni", "Ni", "Ni", "Zr", "Zr"], "cartesian_positions_angstrom": [[-6.894, -1.295, -15.705], [-4.511, -0.445, -15.746], [-1.856, 0.407, -15.705], [-9.549, -2.261, -15.632], [-3.47, 4.01, -15.232], [-5.892, 3.118, -15.207], [-0.905, 4.913, -15.098], [-8.525, 2.301, -15.049], [-3.875, 1.694, -14.363], [-1.355, 2.373, -14.14], [-8.893, -0.056, -14.134], [-6.298, 0.686, -14.03], [-5.216, 4.997, -13.938], [-0.283, -0.11, -13.594], [-7.902, -2.475, -13.587], [-2.963, -0.77, -13.621], [-3.253, 3.635, -12.865], [-0.318, 4.696, -12.738], [-5.725, 2.96, -12.75], [-8.116, 1.921, -12.583], [-5.875, -1.235, -11.865], [-3.949, 1.535, -12.059], [-8.258, -0.272, -11.642], [-0.652, 0.767, -11.373], [-1.58, 3.173, -11.187], [-7.268, 3.481, -11.005], [-2.918, -0.366, -10.818], [-6.011, 1.134, -10.436], [-4.217, 4.125, -10.564], [-0.005, 0.058, -8.89], [-8.124, -0.071, -8.846], [-1.963, 3.444, -8.661], [-6.114, 3.432, -8.623], [-3.977, -0.016, -8.563], [-10.017, 1.214, -7.889], [-8.089, -2.312, -7.816], [-1.946, 1.13, -7.775], [-6.152, 1.082, -7.718], [-4.012, 4.601, -7.745], [-8.027, -2.317, -5.325], [-4.013, 4.634, -5.325], [-6.02, 1.158, -5.325], [0.0, 4.634, -5.325], [-2.007, 1.158, -5.325], [-6.02, -1.158, -4.506], [-2.007, 5.793, -4.506], [-4.013, 2.317, -4.506], [-8.027, 2.317, -4.506], [0.0, 2.317, -4.506], [-6.02, -1.158, -2.048], [-2.007, 5.793, -2.048], [-4.013, 2.317, -2.048], [-8.027, 2.317, -2.048], [0.0, 2.317, -2.048], [-4.013, 0.0, -1.229], [0.0, 6.951, -1.229], [-2.007, 3.476, -1.229], [-6.02, 3.476, -1.229], [-8.027, 0.0, -1.229], [-4.013, 0.0, 1.229], [0.0, 6.951, 1.229], [-2.007, 3.476, 1.229], [-6.02, 3.476, 1.229], [-8.027, 0.0, 1.229], [-2.007, 1.158, 2.048], [-8.027, -2.317, 2.048], [0.0, 4.634, 2.048], [-4.013, 4.634, 2.048], [-6.02, 1.158, 2.048], [-2.007, 1.158, 4.506], [-8.027, -2.317, 4.506], [0.0, 4.634, 4.506], [-4.013, 4.634, 4.506], [-6.02, 1.158, 4.506], [0.0, 2.317, 5.325], [-6.02, -1.158, 5.325], [-8.027, 2.317, 5.325], [-2.007, 5.793, 5.325], [-4.013, 2.317, 5.325], [-0.008, 2.345, 7.767], [-2.044, 5.801, 7.759], [-8.024, 2.292, 7.796], [-4.014, 2.303, 7.781], [-5.948, -1.132, 7.848], [-0.02, 0.003, 8.445], [-6.034, 3.464, 8.596], [-2.032, 3.481, 8.598], [-8.0, -0.049, 8.638], [-3.92, 0.052, 8.775], [-0.396, 0.189, 10.832], [-6.42, 3.473, 11.033], [-2.246, 3.106, 11.042], [-7.99, -0.387, 11.11], [-2.939, 0.606, 11.116], [-4.205, 4.408, 11.872], [-5.955, 1.051, 12.041], [-9.37, 1.718, 11.996], [-0.151, 2.902, 12.024], [-8.436, -2.569, 11.981], [-6.37, -1.34, 12.722], [-4.15, -0.338, 12.827], [-0.165, 1.132, 13.52], [-1.899, 5.212, 13.579], [-6.771, 3.227, 13.913], [-9.343, 2.574, 14.124], [-8.303, -0.022, 14.201], [-4.431, 4.446, 14.134], [-3.316, 1.862, 14.207], [-5.76, 0.776, 14.37], [-1.0, 3.018, 14.408], [-6.226, -1.497, 15.318], [-3.776, -0.567, 15.332], [-1.252, 0.217, 15.358], [-8.713, -2.425, 15.442], [-2.778, 3.873, 15.863], [-0.192, 4.754, 15.903], [-5.115, 2.937, 15.915], [-7.828, 1.999, 15.972], [-0.652, 2.297, 16.889], [-5.662, 0.487, 16.954], [-3.178, 1.475, 16.864], [-8.174, -0.3, 16.907], [-9.615, 3.193, 17.295], [-4.566, 4.903, 17.27], [-2.111, 5.842, 17.43], [-7.074, 4.099, 17.436], [-9.878, 0.857, 18.305], [-4.943, 2.571, 18.359], [-2.674, 3.377, 18.333], [-7.597, 1.635, 18.412], [-8.963, -1.589, 18.928], [-3.948, 0.16, 18.95], [-1.638, 0.966, 18.931], [-6.664, -0.795, 19.023], [-9.487, 2.913, 19.888], [-4.49, 4.634, 19.93], [-2.028, 5.632, 20.036], [-6.999, 3.822, 20.071], [-8.405, 0.344, 20.412], [-3.39, 2.074, 20.399], [-0.926, 3.066, 20.273], [-5.906, 1.28, 20.438]]}}], "notes_on_the_results": {"notes": ["at electron barriers under 0.28 eV the Fermi level is inside r²SCAN's own conduction band, whose electrons may hold the barrier up", "at hole barriers under 0.02 eV the Fermi level is inside r²SCAN's own valence band, whose holes may hold the barrier up", "in all of its cells the two crystals have mixed, so the interface isn't abrupt: the barrier there is that of the mixed layer found, and not of the contact's own crystal and face, and the interface energy includes the heat of that reaction, as far as this thin cell and short search let it go", "the search could add or remove atoms at the chemical potentials given, as if from a reservoir, and the interface energy includes what that gained; had the two crystals been their only source, with pure elements left over, the same cells would give 0.86 J/m², or less if those elements reacted in turn"]}, "run_times": ["structure search with the learned potential PET-MAD, 4 runs (142 to 239 atoms): 571 to 900 s each on 16 vCPUs (AMD EPYC, Intel Xeon).", "r²SCAN relaxation in our DFT code, 2 runs (226 to 239 atoms): 250 to 486 s each on 60 vCPUs (AMD EPYC).", "r²SCAN single point in our DFT code (226 atoms): 2,121 s on 60 vCPUs (AMD EPYC).", "r²SCAN relaxation in our DFT code, 2 runs (142 to 143 atoms): 164 to 293 s each on 16 vCPUs (AMD EPYC).", "r²SCAN single point in our DFT code, 3 runs (142 to 239 atoms): 214 to 458 s each on 60 vCPUs (AMD EPYC, Intel Xeon)."]}